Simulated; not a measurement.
{"material": "amorphous Ti₀.₈Si₀.₂O₁.₇₁N₀.₁₉ on 4H-SiC", "family": "amorphous insulators on GaN and silicon carbide", "design": {"channel": "4H-SiC", "host": "Ti", "guest": "Si", "share": 0.2, "nitrogen": 0.1}, "what": "one cell of amorphous Ti₀.₈Si₀.₂O₁.₇₁N₀.₁₉", "formula": "Ti28N6O61Si7", "method": "Quenched from the melt with the learned potential PET-MAD, which also gave the vibrations, and relaxed with its cell in r²SCAN (our DFT code). The gap with vibrations is from one snapshot, so its difference from the gap at rest is noisy. A gap is at Γ. It passes over one filled level for every 20 anions, and up to as many empty ones that are spread over fewer than ten atoms. The number of empty levels that are passed over is 2 in r²SCAN, 1 in HSE06, and in dielectric-dependent PBE0 1 at rest and 2 in the snapshot. So those four gaps may not all end on the same level. With 1 empty level passed over in each, and the same filled ones, the gaps would be 3.12, 4.21, 4.85 and 4.59 eV. Our DFT code is version 0.2.0, and VASP is version 6.6.1, in our patched build r10. PET-MAD gives forces in two ways, as the gradient of its energy and by a quicker direct prediction, which needn't agree with it. This cell was quenched with the gradient, and the glasses in the method's own check against measurements with the direct forces. The optical permittivity is from r²SCAN in VASP.", "check_against_measurements": {"summary": "Barriers for holes were compared with 18 photoemission values from three groups, mostly of simple oxides on GaN. A change of insulator within one group's values was 0.63 eV off, against 1.03 eV for predicting no change, but among the metal oxides alone it was hardly better than predicting no change. Barriers for electrons failed the same check (1.6 eV off, no better than no change), and oxynitrides, the interface's own dipole and the other properties are unchecked.", "properties": {"barrier for holes": {"bar": "missed, with an error in a change of 0.63 eV, where 0.5 was allowed and predicting no change gives 1.03", "least_change_taken_as_resolved": "0.65 eV"}}, "failed": {"barrier for electrons": "an error in a change of 1.63 eV, against a bar of 0.50 and 1.60 for predicting no change"}}, "known_limit": "Against 12 measured cases on GaN and SiC, ten of this method's conduction edges were within about 0.8 eV, as often high as low. MgO's was about 3 eV too low, and that of an oxide of Al and Ti 1.5 eV too high. So a change in the barrier for electrons between insulators was no better than predicting none.", "caveats": ["By our own rule, a cell is partly crystallised if its cations' strongest Bragg peak is over half a perfect crystal's. Glassy ones have 0.15 to 0.4 of it, and some lie between.", "The hybrid's gaps of these glasses can miss those of real films by about 2 eV either way. Silica's is 9.9 eV against a measured 8.9 (Afanas'ev and Stesmans, 2000), and MgO's barriers on GaN are 2.3 eV for holes and 0.1 for electrons, against a measured 1.2 and 2.8 (Supardan and colleagues, 2019)."], "quench_ps": 14.7, "partly_crystallised": false, "density_g_cm3": 2.979, "optical_permittivity_zz": 4.226, "gap_ev": {"r2scan": 3.196, "hse06": 4.206, "dielectric_dependent_pbe0": 4.85, "dielectric_dependent_pbe0_with_vibrations": 4.762}, "cations": {"Si": {"anions_around": 4.0, "median_bond_angstrom": 1.626}, "Ti": {"anions_around": 4.929, "median_bond_angstrom": 1.876}}, "largest_force_left_ev_angstrom": 0.048, "structure_from_learned_potential": {"lattice_angstrom": [[11.355, 0.0, 0.0], [0.0, 11.355, 0.0], [0.0, 0.0, 11.355]], "sites_fractional": [["O", 0.4238, 0.7728, 0.3692], ["Ti", 0.8938, 0.194, 0.9441], ["Ti", 0.4122, 0.0923, 0.6874], ["Ti", 0.3069, 0.2739, 0.1649], ["O", 0.1681, 0.1982, 0.163], ["O", 0.4516, 0.4086, 0.68], ["O", 0.5037, 0.1352, 0.8339], ["Ti", 0.3906, 0.1356, 0.4124], ["Si", 0.9984, 0.099, 0.5863], ["Ti", 0.1677, 0.6581, 0.9151], ["O", 0.4019, 0.2124, 0.0534], ["O", 0.8205, 0.6206, 0.5008], ["Ti", 0.2433, 0.4332, 0.3528], ["Ti", 0.6248, 0.5155, 0.3142], ["O", 0.4491, 0.9615, 0.5456], ["O", 0.9602, 0.6829, 0.3158], ["O", 0.2464, 0.9037, 0.1053], ["O", 0.6206, 0.331, 0.8896], ["Ti", 0.319, 0.8655, 0.4354], ["O", 0.0215, 0.2782, 0.9135], ["Ti", 0.3738, 0.1075, 0.9344], ["Si", 0.5897, 0.9682, 0.5778], ["O", 0.1884, 0.6856, 0.765], ["O", 0.781, 0.1617, 0.8338], ["N", 0.0296, 0.9545, 0.1512], ["O", 0.5271, 0.4986, 0.0284], ["O", 0.0497, 0.6652, 0.5681], ["Ti", 0.8281, 0.7358, 0.385], ["O", 0.8602, 0.0663, 0.6104], ["Ti", 0.6698, 0.4211, 0.0056], ["N", 0.3539, 0.1918, 0.5635], ["O", 0.0284, 0.5719, 0.9303], ["Ti", 0.5282, 0.7463, 0.2366], ["N", 0.4196, 0.7347, 0.1111], ["O", 0.9066, 0.877, 0.7573], ["O", 0.677, 0.6697, 0.339], ["O", 0.003, 0.1905, 0.4779], ["Ti", 0.9327, 0.8913, 0.9135], ["O", 0.3031, 0.4355, 0.1801], ["O", 0.1121, 0.3486, 0.3531], ["N", 0.8037, 0.9193, 0.0239], ["O", 0.3122, 0.2004, 0.7839], ["Ti", 0.8232, 0.9117, 0.6243], ["O", 0.282, 0.5665, 0.9817], ["O", 0.8561, 0.7218, 0.9223], ["O", 0.9621, 0.4157, 0.5201], ["Si", 0.9898, 0.3193, 0.4206], ["O", 0.6805, 0.9652, 0.4671], ["O", 0.5961, 0.4525, 0.4548], ["Si", 0.1166, 0.8454, 0.104], ["O", 0.7449, 0.1139, 0.2244], ["N", 0.1577, 0.809, 0.3829], ["Ti", 0.3044, 0.8067, 0.7432], ["O", 0.0594, 0.1527, 0.7036], ["O", 0.7923, 0.2969, 0.037], ["O", 0.3006, 0.7908, 0.9152], ["O", 0.5419, 0.1205, 0.3596], ["O", 0.5855, 0.0962, 0.6456], ["O", 0.6812, 0.3231, 0.6615], ["Ti", 0.0867, 0.8206, 0.5282], ["O", 0.9818, 0.0483, 0.9258], ["O", 0.1219, 0.7159, 0.1625], ["O", 0.8904, 0.5614, 0.7449], ["O", 0.4374, 0.7367, 0.7028], ["O", 0.1782, 0.3625, 0.7254], ["Ti", 0.7967, 0.2677, 0.1978], ["Ti", 0.5925, 0.7317, 0.7339], ["Ti", 0.0874, 0.0954, 0.0722], ["Ti", 0.645, 0.215, 0.7759], ["O", 0.7864, 0.5158, 0.9501], ["O", 0.3072, 0.0097, 0.3647], ["Si", 0.105, 0.6938, 0.3042], ["Ti", 0.3978, 0.562, 0.0936], ["O", 0.565, 0.9051, 0.2337], ["Ti", 0.3144, 0.3397, 0.636], ["O", 0.4887, 0.565, 0.2542], ["Ti", 0.936, 0.5599, 0.5898], ["O", 0.291, 0.4291, 0.5021], ["O", 0.6058, 0.759, 0.8894], ["Si", 0.3601, 0.8486, 0.0327], ["O", 0.3442, 0.2648, 0.3209], ["O", 0.6628, 0.7072, 0.1269], ["Ti", 0.8618, 0.9847, 0.164], ["N", 0.662, 0.8654, 0.6607], ["O", 0.1768, 0.5761, 0.3348], ["O", 0.8047, 0.8926, 0.2812], ["O", 0.2022, 0.1134, 0.9479], ["O", 0.8899, 0.3142, 0.3165], ["O", 0.4298, 0.968, 0.9981], ["Ti", 0.5932, 0.4476, 0.6185], ["O", 0.9306, 0.154, 0.1129], ["O", 0.6864, 0.3975, 0.2024], ["O", 0.2447, 0.8316, 0.5882], ["Ti", 0.6475, 0.0104, 0.3146], ["Ti", 0.1451, 0.2306, 0.8085], ["Si", 0.8943, 0.5857, 0.8846], ["O", 0.0752, 0.8119, 0.9673], ["O", 0.3389, 0.9701, 0.7618], ["O", 0.637, 0.5856, 0.686], ["O", 0.0681, 0.9806, 0.5566], ["O", 0.8963, 0.835, 0.5018], ["Ti", 0.7173, 0.7731, 0.0015]]}, "structure_after_r2scan": {"lattice_angstrom": [[11.222, 0.085, 0.086], [0.085, 11.019, -0.108], [0.086, -0.108, 11.708]], "sites_fractional": [["O", 0.4243, 0.775, 0.3639], ["Ti", 0.8814, 0.1954, 0.9432], ["Ti", 0.4107, 0.0893, 0.6785], ["Ti", 0.3136, 0.2784, 0.157], ["O", 0.1721, 0.2039, 0.1581], ["O", 0.4463, 0.4148, 0.6848], ["O", 0.4998, 0.1409, 0.8169], ["Ti", 0.3962, 0.1489, 0.4097], ["Si", 0.9935, 0.0982, 0.5909], ["Ti", 0.1714, 0.6552, 0.9104], ["O", 0.4012, 0.2239, 0.0357], ["O", 0.818, 0.6117, 0.4991], ["Ti", 0.2493, 0.4299, 0.359], ["Ti", 0.6172, 0.5218, 0.3283], ["O", 0.447, 0.9448, 0.5584], ["O", 0.9577, 0.6871, 0.3207], ["O", 0.2471, 0.9123, 0.0968], ["O", 0.6178, 0.3414, 0.8536], ["Ti", 0.3213, 0.8661, 0.4394], ["O", 0.0003, 0.2896, 0.9059], ["Ti", 0.3683, 0.1153, 0.9181], ["Si", 0.5912, 0.9506, 0.5759], ["O", 0.1839, 0.6903, 0.7645], ["O", 0.7757, 0.1538, 0.8311], ["N", 0.029, 0.9633, 0.1458], ["O", 0.5289, 0.4894, 0.031], ["O", 0.0526, 0.6497, 0.5637], ["Ti", 0.8242, 0.7378, 0.3967], ["O", 0.8528, 0.0672, 0.6153], ["Ti", 0.6658, 0.4137, 0.9765], ["N", 0.3588, 0.1942, 0.5614], ["O", 0.0343, 0.5644, 0.9229], ["Ti", 0.5275, 0.75, 0.2292], ["N", 0.4215, 0.7401, 0.1052], ["O", 0.9126, 0.8741, 0.7702], ["O", 0.675, 0.6776, 0.3408], ["O", 0.0027, 0.1688, 0.4716], ["Ti", 0.9361, 0.8903, 0.923], ["O", 0.3, 0.4416, 0.1758], ["O", 0.1246, 0.3334, 0.3629], ["N", 0.8039, 0.9228, 0.0293], ["O", 0.3025, 0.2056, 0.7707], ["Ti", 0.8326, 0.9067, 0.6414], ["O", 0.2875, 0.5646, 0.9785], ["O", 0.858, 0.7185, 0.9239], ["O", 0.9631, 0.4, 0.5199], ["Si", 0.9957, 0.3034, 0.4189], ["O", 0.6706, 0.9284, 0.4606], ["O", 0.575, 0.4704, 0.4677], ["Si", 0.1196, 0.8475, 0.1069], ["O", 0.7439, 0.1181, 0.2309], ["N", 0.1559, 0.8125, 0.3925], ["Ti", 0.3054, 0.8073, 0.7425], ["O", 0.0496, 0.1741, 0.6961], ["O", 0.7599, 0.2887, 0.0413], ["O", 0.304, 0.7903, 0.9108], ["O", 0.5531, 0.1221, 0.3806], ["O", 0.5879, 0.0872, 0.6355], ["O", 0.6824, 0.3137, 0.641], ["Ti", 0.091, 0.8103, 0.5378], ["O", 0.982, 0.0521, 0.9257], ["O", 0.1277, 0.7225, 0.1743], ["O", 0.8965, 0.5614, 0.7414], ["O", 0.443, 0.731, 0.7087], ["O", 0.1737, 0.3817, 0.7315], ["Ti", 0.7953, 0.2734, 0.2039], ["Ti", 0.5973, 0.7285, 0.7449], ["Ti", 0.0852, 0.1062, 0.0674], ["Ti", 0.6483, 0.2065, 0.7549], ["O", 0.7936, 0.5051, 0.9392], ["O", 0.3159, 0.0147, 0.3727], ["Si", 0.1038, 0.6969, 0.3099], ["Ti", 0.3975, 0.5616, 0.0914], ["O", 0.5638, 0.9148, 0.2303], ["Ti", 0.3103, 0.3459, 0.6396], ["O", 0.4889, 0.5694, 0.2488], ["Ti", 0.9339, 0.5489, 0.5877], ["O", 0.2915, 0.432, 0.5048], ["O", 0.6057, 0.7621, 0.8964], ["Si", 0.3623, 0.8532, 0.0237], ["O", 0.3581, 0.2743, 0.3102], ["O", 0.6665, 0.7075, 0.1285], ["Ti", 0.8613, 0.9914, 0.167], ["N", 0.6696, 0.8593, 0.6663], ["O", 0.1737, 0.573, 0.3377], ["O", 0.8087, 0.9003, 0.2836], ["O", 0.196, 0.1334, 0.9401], ["O", 0.9029, 0.3033, 0.3139], ["O", 0.4284, 0.9759, 0.9853], ["Ti", 0.5904, 0.4473, 0.6217], ["O", 0.9285, 0.1666, 0.1071], ["O", 0.6922, 0.3971, 0.2418], ["O", 0.2503, 0.8208, 0.5887], ["Ti", 0.6527, 0.0041, 0.3207], ["Ti", 0.1349, 0.2455, 0.8049], ["Si", 0.8997, 0.5806, 0.878], ["O", 0.0777, 0.8038, 0.9766], ["O", 0.33, 0.974, 0.7649], ["O", 0.6478, 0.5791, 0.698], ["O", 0.0641, 0.9709, 0.586], ["O", 0.8988, 0.8297, 0.5138], ["Ti", 0.7184, 0.773, 0.005]]}, "run_times": ["r²SCAN and HSE06 on the channel's crystal in our DFT code (8 atoms): 8 s on 16 vCPUs (Intel Xeon).", "melt and quench of the insulator on the channel with PET-MAD, 10 runs (281 atoms): 1,160 to 2,213 s each on 16 vCPUs (AMD EPYC).", "r²SCAN relaxation of the stack in our DFT code, 10 runs (377 atoms): 191 to 463 s each on 16 vCPUs (AMD EPYC, Intel Xeon).", "melt, quench and vibrations of the glass with PET-MAD, on its energy's gradient, 6 runs (102 atoms): 2,100 to 6,416 s each on 4 vCPUs (AMD EPYC, Intel Xeon).", "r²SCAN relaxation of the glass in our DFT code, 6 runs (102 atoms): 145 to 628 s each on 16 vCPUs (AMD EPYC, Intel Xeon).", "levels of the glass in our DFT code, once with HSE06 and twice with dielectric-dependent PBE0, 6 runs (102 atoms): 297 to 388 s each on 16 vCPUs (AMD EPYC)."]}